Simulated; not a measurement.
{"formula": "CsHg2MnBr8", "space_group": "P-1", "property": "orbital make-up of the electronic states", "method": {"name": "r²SCAN+U+rVV10 (U = 1.7 eV on Mn), with Löwdin's projections of the states", "program": "our DFT code", "known_error": "In our tests on eleven compounds of Cr to Ni, VASP's U, which acts on other orbitals than our DFT code's, gave the d states 1 to 9 points more of the valence edge, in one made the lowest empty state another band's, and moved the d states' centre up by up to 0.4 eV and the anion's p down by up to 0.6 in the five where those were compared, while another choice of orbitals often changes a share by 10 to 60% of itself."}, "notes": ["Our DFT code projects the states on free atoms' orbitals, made orthogonal by Löwdin's method, and our own script averages over energy, so counts and shares are approximate.", "A shell's centre is the mean energy of the middle 80% of its filled states, over all its element's atoms, and its marks are the means around their 10% and 90% points. Its count includes its share of the bonds, so a formally empty shell has one too.", "Energies are from the valence-band top, and states are counted down to −12 eV, or −17 for Cs 5p, Hg 5d and Br 4p. A shell may have gaps between its marks, so its centre is a mean and needn't be a level. Weight in a distant band can pull a mark far out, and the centre too.", "The U lowers the filled states of the shell that it acts on and raises the empty ones, so these figures depend on its size.", "The shares of the highest filled and the lowest empty state are means over any states that are degenerate with them. Those within 0.3 eV can differ, since a flatter band nearby can outweigh that state.", "The rest of the states lies in shells that aren't named, such as most elements' outer s, or in no orbital, as between the atoms. Most metals' empty p shells aren't projected on, so their neighbours' counts and shares take in part of that weight.", "The empty d shell of Cs isn't projected on, so the other atoms' shares take in part of that weight.", "These states are calculated without spin–orbit coupling, which would split Br 4p, Cs 5p and Hg 5d.", "The remaining notes are on the crystal's structure and ground state.", "In our tests on five chlorides and bromides, the gap in r²SCAN with a U was up to 1.5 eV too narrow.", "r²SCAN+U+rVV10 can choose the wrong magnetic order, or give one to a crystal that really has none."], "caution": "The crystal's structure or ground state is in some doubt; see the notes after the results.", "structure": {"cell": {"a": 6.844, "b": 6.688, "c": 8.67, "alpha": 73.59, "beta": 83.59, "gamma": 80.65}, "sites": [["Cs", "1a", 0, 0, 0], ["Hg", "2i", 0.4522, 0.5018, 0.7806], ["Mn", "1g", 0, 0.5, 0.5], ["Br", "2i", 0.0629, 0.5672, 0.7811], ["Br", "2i", 0.2221, 0.1712, 0.5606], ["Br", "2i", 0.2903, 0.7176, 0.3658], ["Br", "2i", 0.4715, 0.2031, 0.0981]], "relaxed_in": "r²SCAN+U+rVV10 (U = 1.7 eV on Mn)", "starting_structure": "a calculated one from the Alexandria database"}, "values": {"filled_shells": {"Cs 5p": {"electrons_per_atom": 6.0, "centre_eV": -6.91, "lower_mark_eV": -7.0, "upper_mark_eV": -6.8}, "Hg 5d": {"electrons_per_atom": 10.0, "centre_eV": -5.96, "lower_mark_eV": -6.3, "upper_mark_eV": -4.5}, "Mn 3d": {"electrons_per_atom": 5.2, "centre_eV": -3.74, "lower_mark_eV": -4.4, "upper_mark_eV": -1.5}, "Br 4p": {"electrons_per_atom": 5.5, "centre_eV": -1.77, "lower_mark_eV": -4.1, "upper_mark_eV": -0.5}}, "shares_within_0.3_eV_of_the_valence_band_top_percent": {"Br 4p": 88, "Mn 3d": 9, "Hg 5d": 1, "the rest": 1}, "shares_within_0.3_eV_of_the_conduction_band_bottom_percent": {"Br 4p": 70, "Mn 3d": 26, "the rest": 3}, "shares_of_the_highest_filled_state_percent": {"Br 4p": 85, "Mn 3d": 12, "Hg 5d": 2, "the rest": 1}, "shares_of_the_lowest_empty_state_percent": {"Br 4p": 69, "Mn 3d": 27, "Hg 5d": 1, "the rest": 3}, "other_spins_edge_below_the_valence_band_top_eV": 0.21, "other_spins_edge_above_the_conduction_band_bottom_eV": 1.85, "top_and_bottom_have_opposite_spins": false}, "ground_state": {"method": "r²SCAN+U+rVV10", "program": "our DFT code", "energy_above_hull_meV_per_atom": 46, "magnetic_order": "ferromagnetic", "kind_of_order_is_decided_in_this_method": false}, "notes_on_the_results": {"notes": ["The highest energy at which Cs 5p holds most of the states is −6.80 eV, and the next band begins 0.45 eV above that.", "The remaining notes are on the crystal's structure and ground state.", "The crystal's relaxation moved far from the starting structure.", "The magnetic order is undecided, since the lowest states are too close to rank with confidence.", "The gap depends on the order: in r²SCAN+U+rVV10 and on the same k-points, another state, with opposed spins and no net moment, has a gap that is 0.11 eV wider.", "The electrons with a U may settle in several states, and this is the lowest that a search found in this cell."]}, "run_times": {"this_property": ["Our DFT code, r²SCAN+U+rVV10 single point with density of states (12 atoms, 100 k-points, 567-point k-mesh for the density of states, spin-polarised): 86 s on 16 vCPUs (AMD EPYC)."]}}